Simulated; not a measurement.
{"formula": "SrAg2InSe4", "space_group": "I-42m", "property": "Bader charges", "method": {"name": "r²SCAN+rVV10, with Bader's analysis of the density", "program": "our DFT code", "known_error": "In our tests on over 100 crystals, our DFT code's and VASP's mean charges of an element differed by 0.01 e in the median, and by about 0.3 e at most, in perchlorates, where our DFT code's match a calculation with all the electrons."}, "notes": ["A Bader charge is not an oxidation state: in a salt it's usually smaller, and in an alloy it also counts how the atoms share the space.", "Our own script averages the atoms' charges, and gives any maximum of the density on a bond between two like atoms of a non-metal or metalloid to those atoms.", "Electrons between the atoms, as in an electride, count as an atom's unless the density has a maximum there."], "structure": {"cell": {"a": 7.242, "c": 7.791}, "sites": [["Ag", "4d", 0, 0.5, 0.25], ["Sr", "2a", 0, 0, 0], ["In", "2b", 0, 0, 0.5], ["Se", "8i", 0.2061, 0.2061, 0.3042]], "relaxed_in": "r²SCAN+rVV10", "starting_structure": "a calculated one from the Alexandria database"}, "values": {"mean_charges_e": {"Ag": 0.36, "Sr": 1.55, "In": 1.11, "Se": -0.84}, "mean_basin_volumes_Å3": {"Ag": 22.3, "Sr": 19.6, "In": 19.0, "Se": 30.3}}, "ground_state": {"method": "r²SCAN+rVV10", "program": "our DFT code", "energy_above_hull_meV_per_atom": 28, "magnetic_order": "none"}, "run_times": {"this_property": ["Our DFT code, r²SCAN+rVV10 single point with Bader charges (8 atoms, 8×8×8 k-mesh): 24 s on 4 vCPUs (AMD EPYC)."]}}